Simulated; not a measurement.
{"property": "capture of carriers at a defect's level", "host": "β-Si₃N₄", "formula": "Si3N4", "space_group": "P6_3/m", "defect": "Ge on a site of Si next to a vacancy of Si", "symbol": "Ge_Si–v_Si", "level": "(-2/-3)", "method": "Every value is calculated by DFT, and not measured, in our plane-wave PAW DFT code. Each is under its method's name: the screened hybrid HSE06; DD-r²SCAN, which is r²SCAN with a share of 1/ε∞ = 0.248 of unscreened exact exchange; the middle-range hybrid HISS; or plain r²SCAN, whose gap is too narrow. The cell has 168 sites, on r²SCAN's lattice, with one mean-value k-point and smooth cutoffs centred on 480 eV (HSE06 and HISS) and 510 eV (DD-r²SCAN and r²SCAN). Each charge's start came from a search of many sites, shapes and spins in r²SCAN and HSE06, on an earlier build, or from further HSE06 relaxations that bettered it. HSE06 relaxed those starts. To find two states that a downhill path joins, one charge's structure is then given the other charge and relaxed. Each method relaxed both states at those spins, and followed each along the line through the minima, with closed shells kept unpolarised. Lower electronic states were searched for at both minima's structures, and not at the other points. The points take a looser SCF tolerance than the default, which moved a test's energy by under 0.2 meV. Where the carrier leaves its orbital on the defect, the difference of the two curves is extended as a straight line. Levels have Kumagai and Oba's correction (Phys. Rev. B 89, 195205), and count from that method's own band edges. The ions beyond the cell are added, as a second vibration that a point charge displaces, to the relaxation energies, Huang–Rhys factors, light, barriers and cross-sections. Cross-sections follow Alkauskas, Yan and Van de Walle (Phys. Rev. B 90, 075202), on each method's anharmonic curves. All take HSE06's electron–phonon coupling with the bands within 26 meV of the edge, uncorrected for the cell's charge, and a point charge's Sommerfeld factor at HSE06's harmonic mean mass. That analysis is by our own code. There is no spin–orbit coupling, dispersion term, vibrational entropy or narrowing of the gap by vibrations.", "lab_check": {"result": "This kind missed most of the marks that were set before it was compared with measurements. Only its levels passed. The figures are HSE06's, mostly for Si, Ge and GaN, and no gate oxide or silicon nitride was checked.", "levels": "Passed in HSE06 and DD-r²SCAN, and missed in the other two. 55 of 57 were found, and missed by 0.13 eV on average (10% of the gap), and by up to 0.67. DD-r²SCAN's missed by 0.13, HISS's by 0.18 and r²SCAN's by 0.28. Differences within a host missed by 0.14 eV, which is 90% of their mean size, though those over 0.2 eV had the right sign in 93% of pairs. The only three in oxides (Ga₂O₃ and ZnO) were all about 0.4 eV too shallow (34 to 71% of their depth). HSE06's gaps of GaN and AlN are 8% too narrow, and the other hybrids' 5 to 16% too wide. Oxides' gaps may be further off.", "relaxation_energies": "Missed. 20 were too large by 0.17 eV on average (53% of the measured mean), as an offset and not a factor, and the other hybrids' were larger still. In GaN about 0.07 eV of that comes from how the measured ones are defined. Changes within a host were good to 28%, and those over 0.1 eV had the right sign in 96% of pairs. Ten phonon energies were 37% too low, largely as they leave out the ions beyond the cell.", "light": "Missed. All 16 energies were too low, by 0.45 eV on average (17%; DD-r²SCAN's missed by 12% and HISS's by 11%) and by up to 1.3 in ZnO, though changes over 0.2 eV within a host all had the right sign. Ten widths in GaN were within 11% on average, but their order was unreliable.", "cross_sections": "Missed badly. 30 of 44 got a value. The 16 that release under three times their relaxation energy were off by a median factor of 10, and by up to 10⁵. The other 14 were off by a median factor of about 6,000, and by up to 10¹⁰ or more, nearly all too low, as were all 7 at attractive centres.", "barriers": "Missed. The cross-sections' own had a value for only 11, which missed by 0.02 eV on average, or as much as their size. Of the 16 classical barriers on the curves, 8 were under 0.1 eV, and the rest were 0.12 to 2.3 eV. So a high barrier or a small cross-section here doesn't show that the real capture is slow."}, "known_error": "A random sample, of 69 levels of 25 defects, was repeated in HSE06 in a cell about twice as large, at one k-point. In gaps over 2 eV the levels moved by 0.3% of the gap on average, the relaxation energies by 1.5% of their mean and the barriers by 5% of theirs. In narrower gaps those were 1.3%, 7% and 27%, the last mostly in a few cases. Cross-sections typically moved under twofold, but at worst by over 10⁵ (in Ge). By the later, fuller set of those repeats, about one in nine distances between the minima, and one in seven Huang–Rhys factors, moved by 10% or more. Searching 26 crossings in all coordinates changed their barriers by about 20% of their mean, and lowered 5 by over 0.1 eV. In a small cell, VASP's HSE06 repeated 172 sums of the two relaxation energies to 0.3% of their mean in the wider gaps, and to 0.5% in the narrower. In one more it ended in another electronic state, and was 55% higher. A barrier that rests on an extended curve is rough. Searching 61 defects again, with three times the random moves, found a lower state at 7 of their 183 stable charges (4%).", "definitions": "Q is the mass-weighted distance along the straight line from the higher charge's minimum (x = 0) to the lower's (x = 1). A charge's relaxation energy is its energy at the other's structure above its own minimum. Its phonon energy is from the cell's curvature along Q about that minimum, and its Huang–Rhys factor counts the phonons in its relaxation. A barrier on the curves is the least classical energy at which the two states meet, with the carrier at its band's edge. Tunnelling or a crossing off the line can make a real activation energy far lower, and a repulsive centre's field adds to it. Marcus's is (released − λ)²/4λ, for the mean relaxation energy λ, where the two are within twofold. A capture is inverted if it releases more than the final charge's relaxation energy. Light's energies are vertical ones, between the level and that band's edge. They're given where they lie in the gap and both charges keep the carrier on the defect, and don't show that it glows. A width is at half height, for a Gaussian. It takes one vibration along the line for all those in the cell, and so is narrower than they would give wherever soft and stiff ones both take part. A cross-section is for direct capture by many phonons alone, into one final structure, and is the coefficient over √(3kT/m), with the density-of-states mass. It leaves out capture through excited or hydrogen-like states, other vibrations, Auger capture and light, so a real one can be far larger. The carrier is taken to be in its band, though many oxides trap holes by themselves. A host's atom between the sites, with an empty site beside it, has sometimes just swung aside by about 1 Å, with its bonds whole. A small v is a vacancy.", "notes_with_values_in_HSE06_unless_they_name_another_method": ["Some of these results are doubtful; see the notes after them."], "band_gap_eV": {"HSE06": 5.77, "DD-r²SCAN": 6.95, "HISS": 6.62, "r²SCAN": 4.99}, "level_above_valence_band_eV": {"HSE06": 3.1, "DD-r²SCAN": 3.3, "HISS": 3.46, "r²SCAN": 2.17}, "distance_between_the_minima_u½Å": {"HSE06": 3.91, "DD-r²SCAN": 4.02, "HISS": 4.08, "r²SCAN": 3.93}, "longest_move_of_an_atom_Å": {"HSE06": 0.87, "DD-r²SCAN": 0.89, "HISS": 0.9, "r²SCAN": 0.87}, "part_of_each_relaxation_energy_from_ions_beyond_the_cell_eV": 0.21, "states": [{"charge": -2, "net_spin_μB": 0, "structure_in_HSE06": "One N lies between the sites, with 1 N at 1.49 Å and 2 Si at 1.72 to 1.77 Å. One Ge lies on a 4-fold site of Si, with 4 N at 1.81 to 1.85 Å. A 4-fold site of Si is empty, 2.76 Å from the N and 2.99 Å from the Ge. A 3-fold site of N is empty, 1.06 Å from the N and 3.82 Å from the Ge. The two empty sites are 1.73 Å apart. Those two atoms are 4.39 Å apart. Of the host's other atoms, these have drawn together: Si–N from 3.11 to 1.76 Å. Of the host's other atoms, these have drawn apart: N–Si from 1.73 to 2.58 Å.", "relaxation_energy_eV": {"HSE06": 2.41, "DD-r²SCAN": 2.46, "HISS": 2.88, "r²SCAN": 1.57}, "phonon_energy_meV": {"HSE06": 94, "DD-r²SCAN": 92, "HISS": 98, "r²SCAN": 87}, "Huang_Rhys_factor": {"HSE06": 25.0, "DD-r²SCAN": 26.0, "HISS": 29.0, "r²SCAN": 17.0}}, {"charge": -3, "net_spin_μB": 1, "structure_in_HSE06": "One Si lies between the sites, with 4 N at 1.64 to 1.77 Å. One Ge lies on a 4-fold site of Si, with 4 N at 1.81 to 1.84 Å. A 4-fold site of Si is empty, 2.23 Å from the Si and 3.02 Å from the Ge. A 4-fold site of Si is empty, 1.01 Å from the Si and 3.82 Å from the Ge. The two empty sites are 3.00 Å apart. Those two atoms are 2.96 Å apart.", "relaxation_energy_eV": {"HSE06": 3.01, "DD-r²SCAN": 3.39, "HISS": 3.44, "r²SCAN": 3.08}, "phonon_energy_meV": {"HSE06": 34, "DD-r²SCAN": 36, "HISS": 37, "r²SCAN": 33}, "Huang_Rhys_factor": {"HSE06": 85.0, "DD-r²SCAN": 90.0, "HISS": 89.0, "r²SCAN": 88.0}}], "electron_capture": {"reaction": "Ge_Si–v_Si(-2) + e⁻ → Ge_Si–v_Si(-3)", "centre": "repulsive", "energy_released_eV": {"HSE06": 2.66, "DD-r²SCAN": 3.65, "HISS": 3.16, "r²SCAN": 2.82}, "barrier_rests_on_an_extended_curve_in": "DD-r²SCAN", "barrier_on_the_curves_eV": {"HSE06": 0.04, "DD-r²SCAN": 0.0, "HISS": 0.02, "r²SCAN": 0.02}, "Marcus's_barrier_eV": {"HSE06": 0.0, "DD-r²SCAN": 0.04, "HISS": 0.0, "r²SCAN": 0.03}, "emitted_light_eV": {"DD-r²SCAN": 0.26}, "absorbed_light_that_frees_the_carrier_eV": {"HSE06": 5.07, "DD-r²SCAN": 6.11, "HISS": 6.04, "r²SCAN": 4.38}, "doubts_on_the_cross_section": "In HSE06 the curves cross close to the minimum at which the coupling was taken, where a coupling that is linear in the move vanishes, so the cross-section may be off tenfold or more, mostly by being too small. A point charge overstates the repulsion of so heavy or weakly screened a carrier.", "direct_multiphonon_cross_section_at_300_K_cm²": {"HSE06": 3.6e-20}, "in_HSE06": {"coupling_eV_per_u½Å": 0.33, "coupling_taken_at": "Ge_Si–v_Si(-2)", "Sommerfeld_factor_at_300_K": 1.1e-05, "coefficient_at_300_K_cm³_per_s": 4.9e-13, "cross_section_cm²": {"150 K": 1.1e-21, "450 K": 1.9e-19}, "its_activation_energy_near_300_K_eV": 0.12}}, "hole_capture": {"reaction": "Ge_Si–v_Si(-3) + h⁺ → Ge_Si–v_Si(-2)", "centre": "attractive", "energy_released_eV": {"HSE06": 3.1, "DD-r²SCAN": 3.3, "HISS": 3.46, "r²SCAN": 2.17}, "barrier_on_the_curves_eV": {"HSE06": "not found, as the level stops moving", "DD-r²SCAN": "not found, as the level stops moving", "HISS": "not found, as the level stops moving", "r²SCAN": "not found, as the level stops moving"}, "Marcus's_barrier_eV": {"HSE06": 0.01, "DD-r²SCAN": 0.01, "HISS": 0.01, "r²SCAN": 0.0}, "emitted_light_eV": {"HSE06": 0.7, "DD-r²SCAN": 0.84, "HISS": 0.59, "r²SCAN": 0.6}, "absorbed_light_that_frees_the_carrier_eV": {"DD-r²SCAN": 6.69}, "no_cross_section": "The curves give none."}, "agreement_between_methods": {"the_level_lies": {"in the gap's upper half": "HSE06 and HISS", "in the gap's lower half": "DD-r²SCAN and r²SCAN"}, "the_electron's_capture_is": {"not inverted": "HSE06, HISS and r²SCAN", "inverted": "DD-r²SCAN"}, "the_hole's_capture_is": {"inverted": "HSE06, DD-r²SCAN, HISS and r²SCAN"}, "range_of_λ_among_the_hybrids_as_percent_of_its_mean": 15}, "atoms_in_HSE06": {"orbital_that_takes_the_carrier": "By Löwdin's projections at x = 0.5 and one k-point, which can make like atoms differ, it has 46% on N1 (mostly p) and 33% on N2 (mostly p), and 2% on the half of the atoms that is furthest from the defect.", "bonds_and_near_distances_that_change_most_Å_from_-2_to_-3": ["N2–N1 1.494 → 2.605", "N1–N7 3.835 → 3.077", "N8–N1 3.828 → 3.072", "N1–N3 3.180 → 2.797", "Si4–N2 1.773 → 1.660", "N2–Si3 1.773 → 1.661", "Si2–N1 1.771 → 1.661", "Si1–N1 1.717 → 1.643", "Si5–N10 1.755 → 1.720"], "columns": "atom | place at x = 0, in Å from the defect's middle | move to x = 1, in Å | moments at x = 0 and 1, in μB | Bader charges likewise", "nearest_atoms": ["Ge1 | 1.58 -1.90 1.09 | 0.02 -0.02 0.01 | 0.00 0.00 | 2.25 2.25", "N1 | -0.18 1.85 -0.36 | -0.42 -0.76 0.00 | 0.00 0.64 | -1.55 -1.77", "N2 | 0.52 3.17 -0.36 | 0.26 0.13 0.00 | 0.00 0.14 | -1.61 -2.21", "Si1 | 1.03 0.64 -0.39 | -0.08 -0.08 0.00 | 0.00 0.04 | 3.17 3.19", "N3 | 0.94 -1.12 -0.44 | 0.03 -0.09 0.00 | 0.00 0.01 | -2.11 -2.11", "Si2 | -1.94 2.06 -0.36 | -0.08 -0.09 0.00 | 0.00 0.04 | 3.17 3.20", "N4 | 0.74 -1.49 2.65 | 0.00 -0.01 0.00 | 0.00 0.00 | -2.15 -2.16", "N5 | 3.33 -1.32 1.12 | 0.01 0.01 0.01 | 0.00 0.00 | -2.19 -2.19", "N6 | 1.77 -3.73 1.07 | 0.01 -0.01 0.01 | 0.00 0.00 | -2.18 -2.19", "N7 | -1.70 -1.29 1.22 | -0.01 0.00 0.01 | 0.00 0.02 | -2.31 -2.31", "N8 | -1.72 -1.28 -1.94 | -0.01 0.00 -0.02 | 0.00 0.02 | -2.31 -2.30", "N9 | -3.27 0.93 -0.36 | -0.14 0.02 0.00 | 0.00 0.01 | -2.37 -2.39", "Si3 | 0.70 4.17 -1.82 | 0.07 0.03 0.06 | 0.00 0.01 | 3.17 3.18", "Si4 | 0.71 4.17 1.09 | 0.07 0.03 -0.06 | 0.00 0.01 | 3.17 3.18", "N10 | 2.14 5.18 -1.78 | 0.03 0.09 -0.03 | 0.00 0.01 | -2.39 -2.40", "Si5 | 2.97 5.73 -3.23 | 0.02 0.03 -0.01 | 0.00 0.00 | 3.18 3.19"]}, "curves_in_HSE06": {"columns": "x | Q in u½Å | the cell's energy in eV above its own minimum, of Ge_Si–v_Si(-2) | of Ge_Si–v_Si(-3). Brackets mark a point that the curve leaves out, as one charge's electrons are changing their state there or before it, and a dash one that wasn't obtained.", "points": ["-0.31 | -1.22 | 2.667 | –", "-0.25 | -0.97 | 1.453 | (4.678)", "-0.18 | -0.69 | 0.635 | 3.871", "-0.12 | -0.47 | 0.261 | 3.447", "0.00 | 0.00 | 0.000 | 2.807", "0.12 | 0.49 | 0.168 | 2.161", "0.25 | 0.98 | 0.534 | 1.493", "0.38 | 1.47 | 0.960 | 0.940", "0.50 | 1.95 | 1.370 | 0.545", "0.62 | 2.44 | 1.713 | 0.283", "0.75 | 2.93 | 1.952 | 0.120", "0.88 | 3.42 | 2.101 | 0.029", "1.00 | 3.91 | 2.200 | 0.000", "1.27 | 4.97 | 2.382 | 0.164", "1.50 | 5.88 | (2.681) | 0.648", "1.71 | 6.69 | (3.145) | 1.392", "2.01 | 7.86 | – | 2.718"]}, "host_crystal": {"primitive_cell_Å": ["0.0000 0.0000 -2.9061", "3.8027 -6.5865 0.0000", "-7.6055 0.0000 0.0000"], "supercell_matrix": [[0, 2, 1], [0, 1, -1], [-4, -1, 0]], "nearest_image_Å": 13.2, "means_over_directions_in_r²SCAN": {"optical_permittivity": 4.02, "static_permittivity": 7.75, "mean_longitudinal_optical_phonon_meV": 130}, "masses_of_one_band_and_valley_in_HSE06": {"electron": {"density_of_states": 0.71, "harmonic_mean": 0.47}, "hole": {"density_of_states": 1.0, "harmonic_mean": 0.96}}}, "notes_on_the_results": {"notes_with_values_in_HSE06_unless_they_name_another_method": ["This Ge_Si–v_Si(-2) lies 0.09 eV above the lowest that was found at that charge, and so is metastable. The level between the two charges' lowest states is at 3.19 eV from the valence band's edge.", "At the other charge's structure Ge_Si–v_Si(-2) has a lower electronic state than the one whose values are given: by 0.58 eV in HSE06 (net spin 0 μB), 0.92 eV in DD-r²SCAN (net spin 2 μB), 0.99 eV in HISS (net spin 2 μB) and 0.47 eV in r²SCAN (net spin 2 μB).", "In HSE06, DD-r²SCAN, HISS and r²SCAN the level stops moving along the line before it reaches the valence band. An excited state, which an extended curve may follow, or other motions could still take it there, so this doesn't show that holes are captured slowly.", "In HSE06, DD-r²SCAN, HISS and r²SCAN an atom moves by over 0.6 Å, so one straight vibration describes the change only roughly.", "In DD-r²SCAN the curves leave out one or more points at or between the minima, from where the energy or slope breaks from their trend, so barriers beyond that are less sure."]}, "run_times": ["HSE06 relaxation and search for lower electronic states in our DFT code, 4 runs (167 atoms): 16 to 26 s each on one H100.", "HSE06 in our DFT code: both charges' relaxations, the points of both curves, and the searches for lower electronic states (167 atoms): 176 s on one H100.", "HSE06 relaxation of the perfect supercell, and band edges in the primitive cell, in our DFT code (168 atoms): 27 s on one H200.", "HSE06 electron–phonon couplings with the band edges in our DFT code (167 atoms): 54 s on one H100.", "DD-r²SCAN in our DFT code: both charges' relaxations, the points of both curves, and the searches for lower electronic states (167 atoms): 384 s on one H100.", "DD-r²SCAN relaxation of the perfect supercell, and band edges in the primitive cell, in our DFT code (168 atoms): 17 s on one H200.", "HISS in our DFT code: both charges' relaxations, the points of both curves, and the searches for lower electronic states (167 atoms): 275 s on one H100.", "HISS relaxation of the perfect supercell, and band edges in the primitive cell, in our DFT code (168 atoms): 37 s on one H200.", "r²SCAN in our DFT code: both charges' relaxations, the points of both curves, and the searches for lower electronic states (167 atoms): 593 s on 32 vCPUs (Intel Xeon 6975P-C).", "r²SCAN relaxation of the perfect supercell, and band edges in the primitive cell, in our DFT code (168 atoms): 12 s on 32 vCPUs (AMD EPYC)."]}